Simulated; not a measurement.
{"formula": "Ca3Al2Si4", "space_group": "C2/m", "property": "Bader charges", "method": {"name": "r²SCAN, with Bader's analysis of the density", "program": "our DFT code", "known_error": "In our tests on over 100 crystals, our DFT code's and VASP's mean charges of an element differed by 0.01 e in the median, and by about 0.3 e at most, in perchlorates, where our DFT code's match a calculation with all the electrons."}, "notes": ["Sites are numbered by element in the order of the structure's list, and are given only where an element's atoms differ by 0.05 e or more.", "A Bader charge is not an oxidation state: in a salt it's usually smaller, and in an alloy it also counts how the atoms share the space.", "Our own script averages the atoms' charges, and gives any maximum of the density on a bond between two like atoms of a non-metal or metalloid to those atoms.", "Electrons between the atoms, as in an electride, count as an atom's unless the density has a maximum there."], "structure": {"cell": {"a": 12.04, "b": 4.01, "c": 8.476, "beta": 110.38}, "sites": [["Ca", "2a", 0, 0, 0], ["Ca", "4i", 0.3949, 0, 0.3114], ["Al", "4i", 0.2961, 0, 0.6499], ["Si", "4i", 0.0998, 0, 0.3919], ["Si", "4i", 0.2832, 0, 0.9447]], "relaxed_in": "r²SCAN", "starting_structure": "a calculated one, made by putting other elements into a structure from the Materials Project or the Crystallography Open Database and relaxing it with the learned potential PET-OMat"}, "values": {"mean_charges_e": {"Ca": 1.36, "Al": 1.69, "Si": -1.86}, "charges_of_unlike_sites_e": {"Ca1": 1.4, "Ca2": 1.34, "Si1": -2.41, "Si2": -1.32}, "mean_basin_volumes_Å3": {"Ca": 14.4, "Al": 9.0, "Si": 32.7}}, "ground_state": {"method": "r²SCAN", "program": "our DFT code", "energy_above_hull_meV_per_atom": 27, "magnetic_order": "none"}, "run_times": {"this_property": ["Our DFT code, r²SCAN single point with Bader charges (9 atoms, 225 k-points): 16 s on 4 vCPUs (AMD EPYC)."]}}